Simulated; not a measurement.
{"material": "amorphous SiO₂/largely crystalline HfO₂ with an oxide layer of 50% Ba and 50% Pa", "family": "dipole layers between amorphous silica and largely crystalline hafnia", "design": {"dopant": "Ba", "codopant": "Pa", "share": 50}, "added_cations_1e14_per_cm2": {"Ba": 3.63, "Pa": 3.63}, "method": "Learned potentials made this structure. NEP89 quenched the two films, and PET-MAD relaxed them, and then, with every mass set to 25 u, melted the middle of the stack at 5000 K, held it at 3200 K for 4.5 ps, cooled it to 1400 K in 9 ps and then to 100 K, and relaxed it. r²SCAN at 500 eV (PAW, Γ point, dipole correction) then relaxed it for up to 12 steps, towards 0.12 eV/Å. Atoms tagged 0 stayed where the potentials put them, and those tagged 2 moved as one body. The undoped stacks' and crystalline oxides' values were calculated beforehand in the DFT code, with the same PAW files. A threshold shift is the vacuum step of a blank, which is the same stack with a layer of HfO₂, less this stack's.", "check_against_measurements": "This method missed its check: for six elements, differences between mean shifts were 0.32 V off, where 0.25 was allowed and predicting no change gives 0.44. That supports a large change's direction, and not its size. The other quantities are unchecked. No measured shift was compared for Ba. No measured shift was compared for Pa.", "limits": "There is no silicon channel, gate metal or fixed charge, and the layer was put at the interface by hand. The potentials have no explicit long-range electrostatics. PET-MAD's energies favour large dipoles more than r²SCAN's do, so it probably exaggerates differences between layers. The slab's free faces can set its gap. The melt's height is fixed by an assumed volume for each oxide, which the added thickness mostly repeats.", "note": "This is one small glass. Its step scatters from glass to glass by 0.6 to 1.2 V, depending on the layer, so only the mean of many is a prediction. A state's shares are as the DFT code divides it among the atoms, and another division would give other shares.", "zero_of_the_shifts": "The blank only adds HfO₂ to HfO₂, which should shift nothing, yet its vacuum step lies 0.26 ± 0.05 V from that of the stack with no layer, for an unknown cause. So the zero of these shifts is unsure by about that much, and those from the blank were mostly more negative than the measured ones.", "threshold_shift_of_all_cells_V": {"mean": -0.665, "standard_error": 0.073, "cells": 128, "mean_from_the_stack_with_no_layer": -0.401}, "r2SCAN": {"vacuum_step_hafnia_less_silica_eV": -0.56, "slab_gap_eV": 3.173, "highest_filled_state_shares": {"O": 0.86, "Si": 0.0, "Hf": 0.02, "Pa": 0.11, "Ba": 0.01}, "lowest_empty_state_shares": {"O": 0.09, "Si": 0.0, "Hf": 0.0, "Pa": 0.9, "Ba": 0.0}, "threshold_shift_V": -1.12, "largest_force_left_eV_per_angstrom": 0.082, "dopants": {"Ba": {"effective_coordination_number": 6.53, "oxygen_bond_angstrom": 2.775, "share_of_its_oxygens_on_Si": 0.5, "share_of_its_oxygens_on_Hf": 0.54}, "Pa": {"effective_coordination_number": 5.41, "oxygen_bond_angstrom": 2.175, "share_of_its_oxygens_on_Si": 0.23, "share_of_its_oxygens_on_Hf": 0.73}}, "Si_O_Si_bridges": 43, "oxygens_on_one_Si": 10, "O_O_bonds": 0}, "structure_from_the_learned_potentials": {"cell_angstrom": [10.5, 10.5, 30.0], "elements": "O O Si O O Si O Si Si O O O Si O O O O O O O O O O Si O O O O O Si Si O Si Si O O O O Si O O O O Si Si O Si Si Si O O Si Si O Si O O O Si O O O Si O Si O O Si O O O Si O O Hf O O O Hf O Hf O O O O O O Hf O O Hf O O O O O Hf O Hf O Hf O Hf O Hf Hf O Hf Hf Hf O Hf O O Hf O O Hf O Hf O Hf O O O O O O O O Hf Hf O Hf O O O O Hf O Hf O O O Pa Ba O Pa O O O O O Ba O O Ba O Pa O O O O Ba O Pa", "tags": "1011100100000111101111000110011001011110001000101000001011010010000110101212212112111221121111211222112222122221212121221122122111121112222112121111111111111111111111", "positions_angstrom": [[9.221, 0.243, 16.544], [4.267, 9.809, 8.903], [3.146, 1.394, 11.782], [9.928, 3.602, 16.078], [2.11, 2.532, 12.236], [1.011, 0.326, 6.856], [6.202, 9.382, 6.982], [9.395, 9.937, 12.164], [4.406, 6.244, 7.324], [1.91, 1.123, 5.754], [3.037, 5.492, 7.715], [6.726, 3.792, 5.295], [10.164, 8.204, 6.743], [1.182, 6.648, 10.025], [0.334, 1.38, 14.871], [4.256, 10.179, 15.089], [10.143, 3.2, 11.263], [7.624, 4.59, 7.713], [2.293, 9.081, 10.548], [7.168, 8.439, 15.279], [2.11, 2.996, 15.858], [2.866, 1.094, 10.207], [8.337, 10.475, 7.973], [10.288, 6.881, 9.284], [7.386, 8.302, 9.021], [2.161, 4.221, 9.545], [9.758, 0.638, 11.155], [5.408, 3.419, 7.576], [9.9, 5.67, 8.278], [1.892, 9.184, 12.138], [9.308, 0.841, 15.037], [10.489, 1.35, 7.561], [3.357, 1.663, 6.281], [2.278, 5.559, 10.517], [8.288, 2.269, 6.641], [1.559, 5.013, 11.898], [5.046, 5.363, 12.711], [6.382, 7.069, 11.111], [7.683, 7.844, 10.541], [9.252, 4.658, 5.791], [2.946, 2.609, 7.562], [0.332, 9.541, 6.13], [8.105, 9.055, 11.619], [2.288, 4.052, 7.89], [7.985, 3.82, 6.322], [8.599, 2.178, 9.277], [9.03, 2.067, 10.848], [4.647, 9.438, 7.362], [2.784, 10.177, 9.441], [0.233, 6.815, 6.108], [1.908, 10.267, 8.08], [6.268, 4.406, 8.566], [8.918, 1.454, 7.879], [4.84, 5.424, 5.958], [0.902, 3.548, 12.232], [10.433, 8.205, 8.357], [4.759, 7.992, 12.949], [6.393, 3.976, 10.092], [7.622, 9.087, 7.636], [9.099, 6.99, 10.433], [4.16, 0.255, 6.508], [5.475, 5.844, 8.533], [0.667, 2.957, 15.215], [4.175, 7.852, 7.114], [10.364, 5.351, 6.746], [8.543, 8.26, 6.583], [1.026, 4.237, 6.889], [4.93, 6.776, 11.908], [3.661, 6.359, 10.856], [4.233, 2.712, 5.364], [7.719, 2.018, 11.768], [5.255, 3.833, 5.98], [8.878, 5.964, 15.384], [6.656, 0.717, 24.645], [6.478, 2.526, 20.386], [6.659, 4.217, 24.655], [1.405, 0.715, 24.646], [8.06, 7.49, 20.312], [2.7, 9.458, 24.277], [8.086, 2.141, 19.096], [4.242, 4.52, 19.294], [9.426, 2.465, 22.886], [8.344, 9.852, 19.486], [3.469, 5.401, 17.642], [0.08, 4.18, 21.054], [9.098, 7.717, 24.698], [6.704, 5.964, 22.693], [1.403, 5.846, 20.356], [5.405, 4.276, 21.063], [6.701, 9.467, 22.688], [9.39, 3.81, 19.36], [9.045, 7.74, 17.49], [0.426, 7.756, 21.006], [4.777, 7.182, 15.952], [6.705, 2.473, 22.691], [7.865, 4.214, 20.605], [1.434, 2.41, 20.594], [1.453, 5.961, 22.693], [2.703, 2.461, 24.279], [6.657, 7.718, 24.647], [1.667, 9.782, 20.574], [8.753, 5.212, 18.144], [7.952, 9.464, 24.272], [4.173, 9.46, 22.886], [0.039, 0.715, 23.172], [7.953, 2.463, 24.276], [5.567, 7.66, 21.1], [7.953, 5.964, 24.278], [2.702, 5.959, 24.281], [0.038, 7.714, 23.172], [3.846, 7.711, 24.704], [6.517, 9.223, 20.262], [3.851, 4.209, 24.705], [2.673, 0.974, 20.165], [5.287, 7.711, 23.176], [7.99, 4.6, 13.134], [4.175, 5.961, 22.893], [9.401, 0.69, 18.464], [1.405, 7.711, 24.648], [0.042, 4.214, 23.176], [3.258, 6.41, 20.053], [9.685, 8.178, 19.308], [9.097, 0.711, 24.697], [9.424, 9.465, 22.88], [2.647, 3.994, 20.414], [3.845, 0.706, 24.699], [1.455, 2.471, 22.692], [5.169, 2.799, 18.92], [8.175, 1.952, 14.867], [5.818, 8.66, 18.469], [3.644, 8.414, 14.783], [5.292, 4.213, 23.18], [2.672, 8.602, 16.591], [7.951, 4.046, 15.038], [0.206, 2.177, 18.918], [4.178, 2.464, 22.892], [1.451, 9.462, 22.69], [9.101, 4.212, 24.699], [5.287, 0.711, 23.174], [3.122, 9.077, 19.379], [6.797, 5.976, 20.615], [1.408, 4.214, 24.654], [0.715, 4.683, 18.739], [9.425, 5.964, 22.889], [3.69, 7.51, 18.158], [2.922, 0.654, 17.15], [0.233, 9.045, 12.133], [10.497, 5.824, 16.959], [6.589, 5.038, 16.108], [5.894, 0.623, 20.852], [0.262, 0.726, 21.142], [4.648, 1.837, 12.098], [0.92, 7.116, 18.689], [6.246, 0.134, 13.695], [0.428, 3.763, 13.765], [1.293, 6.178, 15.518], [4.018, 4.665, 15.232], [0.402, 9.832, 18.939], [7.014, 7.105, 16.632], [2.611, 0.071, 12.605], [2.17, 8.102, 13.294], [9.074, 10.294, 13.732], [5.776, 5.893, 18.906], [10.256, 6.58, 13.332], [6.05, 3.179, 14.211], [6.257, 3.599, 12.228]]}, "structure_after_r2SCAN": {"cell_angstrom": [10.5, 10.5, 30.0], "elements": "O O Si O O Si O Si Si O O O Si O O O O O O O O O O Si O O O O O Si Si O Si Si O O O O Si O O O O Si Si O Si Si Si O O Si Si O Si O O O Si O O O Si O Si O O Si O O O Si O O Hf O O O Hf O Hf O O O O O O Hf O O Hf O O O O O Hf O Hf O Hf O Hf O Hf Hf O Hf Hf Hf O Hf O O Hf O O Hf O Hf O Hf O O O O O O O O Hf Hf O Hf O O O O Hf O Hf O O O Pa Ba O Pa O O O O O Ba O O Ba O Pa O O O O Ba O Pa", "tags": "1011100100000111101111000110011001011110001000101000001011010010000110101212212112111221121111211222112222122221212121221122122111121112222112121111111111111111111111", "positions_angstrom": [[8.976, -0.142, 16.372], [4.267, 9.809, 8.903], [3.077, 1.226, 11.782], [9.761, 3.343, 15.961], [2.264, 2.537, 12.248], [1.011, 0.326, 6.856], [6.202, 9.382, 6.982], [9.344, 9.766, 12.037], [4.406, 6.244, 7.324], [1.91, 1.123, 5.754], [3.037, 5.492, 7.715], [6.726, 3.792, 5.295], [10.164, 8.204, 6.743], [1.151, 6.61, 10.058], [0.189, 1.107, 14.815], [4.173, 9.926, 14.973], [10.201, 2.998, 11.243], [7.624, 4.59, 7.713], [2.315, 8.978, 10.489], [6.984, 8.032, 15.044], [1.966, 2.686, 15.852], [2.756, 1.033, 10.201], [8.337, 10.475, 7.973], [10.288, 6.881, 9.284], [7.386, 8.302, 9.021], [2.116, 4.178, 9.528], [9.726, 0.467, 11.037], [5.408, 3.419, 7.576], [9.9, 5.67, 8.278], [1.791, 9.03, 12.047], [9.176, 0.548, 14.931], [10.489, 1.35, 7.561], [3.357, 1.663, 6.281], [2.21, 5.482, 10.533], [8.288, 2.269, 6.641], [1.47, 4.913, 11.892], [5.042, 5.162, 12.608], [6.338, 6.938, 11.045], [7.625, 7.731, 10.495], [9.252, 4.658, 5.791], [2.946, 2.609, 7.562], [0.332, 9.541, 6.13], [8.01, 8.932, 11.558], [2.288, 4.052, 7.89], [7.985, 3.82, 6.322], [8.599, 2.178, 9.277], [9.031, 1.928, 10.829], [4.647, 9.438, 7.362], [2.768, 10.125, 9.431], [0.233, 6.815, 6.108], [1.908, 10.267, 8.08], [6.268, 4.406, 8.566], [8.918, 1.454, 7.879], [4.84, 5.424, 5.958], [0.924, 3.401, 12.227], [10.433, 8.205, 8.357], [4.678, 7.802, 12.882], [6.385, 3.908, 10.063], [7.622, 9.087, 7.636], [9.051, 6.902, 10.384], [4.16, 0.255, 6.508], [5.475, 5.844, 8.533], [0.537, 2.664, 15.179], [4.175, 7.852, 7.114], [10.364, 5.351, 6.746], [8.543, 8.26, 6.583], [1.026, 4.237, 6.889], [4.904, 6.593, 11.858], [3.62, 6.224, 10.822], [4.233, 2.712, 5.364], [7.703, 1.824, 11.71], [5.255, 3.833, 5.98], [8.613, 5.643, 15.216], [6.226, 0.276, 24.317], [6.083, 2.111, 20.055], [6.229, 3.776, 24.327], [0.974, 0.274, 24.318], [7.651, 7.055, 19.992], [2.27, 9.017, 23.948], [7.704, 1.726, 18.81], [3.811, 4.097, 18.96], [8.996, 2.024, 22.558], [8.008, 9.432, 19.28], [3.023, 5.058, 17.372], [-0.337, 3.75, 20.734], [8.667, 7.276, 24.37], [6.274, 5.523, 22.365], [1.046, 5.437, 20.084], [4.984, 3.84, 20.714], [6.27, 9.026, 22.36], [8.961, 3.46, 19.003], [8.863, 7.37, 17.22], [0.007, 7.302, 20.731], [4.574, 6.859, 15.827], [6.275, 2.033, 22.363], [7.445, 3.807, 20.273], [0.991, 2.001, 20.29], [1.022, 5.52, 22.365], [2.272, 2.02, 23.951], [6.226, 7.277, 24.318], [1.321, 9.365, 20.281], [8.35, 4.918, 17.849], [7.522, 9.023, 23.944], [3.742, 9.019, 22.558], [-0.392, 0.274, 22.844], [7.523, 2.022, 23.948], [5.159, 7.24, 20.766], [7.523, 5.523, 23.95], [2.271, 5.518, 23.953], [-0.392, 7.273, 22.844], [3.416, 7.27, 24.375], [6.175, 8.821, 20.02], [3.42, 3.769, 24.377], [2.264, 0.581, 19.862], [4.856, 7.271, 22.847], [7.855, 4.258, 13.005], [3.745, 5.521, 22.564], [9.101, 0.286, 18.292], [0.974, 7.27, 24.32], [-0.389, 3.774, 22.848], [2.917, 5.935, 19.803], [9.324, 7.777, 19.083], [8.667, 0.271, 24.369], [8.994, 9.024, 22.552], [2.227, 3.542, 20.046], [3.415, 0.265, 24.371], [1.025, 2.03, 22.364], [4.76, 2.356, 18.558], [8.037, 1.649, 14.751], [5.494, 8.297, 18.2], [3.499, 8.183, 14.71], [4.862, 3.773, 22.852], [2.528, 8.343, 16.486], [7.776, 3.716, 14.912], [-0.177, 1.838, 18.602], [3.747, 2.023, 22.564], [1.021, 9.021, 22.361], [8.67, 3.771, 24.371], [4.856, 0.271, 22.845], [2.875, 8.65, 19.301], [6.373, 5.56, 20.287], [0.978, 3.773, 24.326], [0.286, 4.354, 18.468], [8.995, 5.523, 22.561], [3.492, 7.156, 17.996], [3.072, 0.439, 17.169], [0.147, 8.83, 11.932], [10.318, 5.578, 16.754], [6.319, 4.674, 15.893], [5.498, 0.214, 20.521], [-0.181, 0.308, 20.796], [4.634, 1.468, 12.03], [0.676, 6.769, 18.457], [6.182, -0.266, 13.567], [0.393, 3.5, 13.735], [1.025, 5.948, 15.225], [3.752, 4.388, 15.004], [0.066, 9.388, 18.682], [6.837, 6.681, 16.39], [2.357, -0.027, 12.559], [2.071, 7.943, 13.183], [9.029, 10.044, 13.606], [5.34, 5.518, 18.576], [9.988, 6.393, 13.192], [5.911, 2.866, 14.06], [6.136, 3.306, 12.121]]}, "run_times": ["melt and quench of 2 cells with the learned potential PET-MAD, 64 runs (166 atoms): 2,533 to 7,048 s each on 4 vCPUs (AMD EPYC, Intel Xeon).", "r²SCAN relaxation, 128 runs (166 atoms): 292 to 1,799 s each on 16 vCPUs (AMD EPYC, Intel Xeon).", "HSE06 single point, 4 runs (166 atoms): 450 to 884 s each on 16 vCPUs (AMD EPYC, Intel Xeon)."]}